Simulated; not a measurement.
{"material": "amorphous Ge₂₄Si₁₀Se₄₁Te₂₅", "nominal_atomic_percent": {"Ge": 24.0, "Se": 41.0, "Si": 10.0, "Te": 25.0}, "how_its_cells_were_made": "A learned potential (a NEP) cooled 6 melts of about 100 atoms (starting temperature 1200 K) at 0.7 K/ps, under 0.3 GPa, and another, PET-MAD, annealed them. VASP, in r²SCAN+rVV10 without spin, then relaxed each glass's atoms and volume at 0 K. The melts were cooled under a load, which was chosen to bring six trial glasses near their measured densities. So fast a quench leaves more disorder than a real glass has, and the composition may really crystallise or unmix.", "cell": "Number 1 of 6. One cell's values scatter about the glass's.", "atoms_in_the_cell": {"Ge": 24, "Se": 41, "Si": 10, "Te": 25}, "structure": {"method": "A learned potential's quench, last relaxed in r²SCAN+rVV10 by our DFT code.", "cubic_cell_side_angstrom": 14.852, "positions_angstrom": {"Ge": [[1.2, 9.29, 10.77], [1.14, 1.98, 14.68], [2.09, 2.4, 3.66], [7.3, 14.59, 14.61], [1.35, 7.54, 0.64], [3.23, 7.17, 13.16], [5.83, 6.76, 5.55], [2.45, 2.3, 11.96], [5.87, 10.46, 9.78], [13.23, 2.09, 2.25], [10.65, 8.26, 13.7], [0.43, 3.13, 6.97], [8.56, 1.88, 9.68], [3.03, 12.02, 8.33], [0.44, 0.51, 9.81], [4.62, 5.63, 11.78], [5.39, 14.64, 3.07], [2.49, 9.67, 8.67], [13.53, 11.62, 9.47], [12.53, 11.1, 3.99], [2.61, 4.95, 4.31], [6.3, 11.82, 13.9], [13.26, 0.1, 13.67], [9.18, 9.71, 10.86]], "Se": [[3.11, 0.75, 5.66], [0.21, 2.76, 12.62], [8.26, 12.45, 0.2], [9.29, 3.71, 11.06], [6.32, 5.93, 3.32], [9.52, 2.26, 7.57], [0.61, 9.81, 0.35], [6.3, 12.44, 3.38], [8.79, 3.31, 4.43], [0.19, 11.34, 11.38], [11.55, 13.6, 14.72], [2.47, 0.11, 11.1], [12.0, 4.17, 2.62], [11.82, 13.33, 3.66], [11.75, 6.57, 0.14], [11.39, 10.75, 6.06], [8.86, 13.62, 6.13], [4.74, 10.63, 0.36], [6.55, 1.14, 1.52], [0.33, 14.61, 0.16], [7.97, 6.13, 6.53], [12.23, 2.24, 14.24], [0.02, 10.86, 3.97], [3.22, 10.01, 3.26], [5.57, 13.93, 13.12], [12.05, 9.59, 2.25], [2.1, 9.02, 6.41], [6.39, 6.19, 10.26], [9.99, 6.86, 3.55], [6.07, 4.36, 13.2], [8.73, 4.44, 0.86], [2.98, 9.41, 12.42], [4.73, 12.56, 9.94], [9.2, 14.45, 9.88], [4.59, 8.63, 9.03], [12.08, 14.37, 7.28], [1.02, 6.28, 13.46], [8.82, 1.17, 13.5], [0.09, 7.18, 2.63], [10.06, 1.03, 2.25], [4.05, 12.31, 6.19]], "Si": [[9.93, 3.3, 2.47], [11.03, 13.0, 5.77], [3.85, 10.17, 5.47], [7.07, 4.18, 11.13], [8.29, 5.54, 4.37], [9.9, 0.03, 7.74], [4.38, 11.76, 2.33], [10.59, 0.79, 0.05], [14.34, 9.38, 2.3], [9.76, 6.45, 1.29]], "Te": [[13.65, 2.88, 9.01], [0.47, 3.72, 1.58], [13.1, 14.4, 11.19], [10.87, 11.56, 11.54], [0.84, 5.67, 6.32], [8.46, 8.38, 0.32], [5.54, 1.44, 5.06], [2.89, 4.29, 10.33], [6.22, 9.36, 5.55], [12.2, 5.31, 8.37], [3.9, 7.08, 0.82], [0.81, 13.34, 8.01], [14.67, 1.65, 4.9], [14.47, 7.32, 10.27], [4.13, 5.0, 6.56], [3.67, 2.25, 14.25], [6.73, 9.75, 12.22], [2.8, 2.21, 7.78], [6.03, 2.21, 9.91], [13.57, 9.11, 8.37], [8.14, 10.09, 8.52], [10.04, 7.35, 11.33], [12.47, 10.06, 13.23], [3.01, 13.91, 2.38], [12.89, 5.66, 5.77]]}}, "density": {"method": "The volume that VASP's r²SCAN+rVV10 gave after the learned potential's quench.", "known_error": "It was about 4% under the measured density in 32 chalcogenide glasses and films.", "g_per_cm3": 4.28}, "thermal_conductivity": {"method": "Calculated by the harmonic theory of Allen and Feldman, in r²SCAN+rVV10 without spin, by our plane-wave PAW DFT code. That relaxed the cell's atoms again at its volume, to 0.003 eV/Å, and found its force constants by perturbation theory, at 300 eV and Γ. They were interpolated to 4×4×4 wavevectors, with the long-ranged forces of the Born charges. A mode's diffusivity sums its couplings to the others by the heat flux, and we gave that sum's delta function a Gaussian's standard deviation of 0.39 meV, which is four spacings of the lower half of the modes. The modes have Bose–Einstein statistics, and the structure is frozen at every temperature. Anharmonicity, the long free paths of sound waves, any electrons' heat and a film's interfaces are left out.", "known_error": "It usually reads low, and it failed its check on changes. For about 35 chalcogenide glasses and films at room temperature, it gave a median of about 0.75 of the measured value, and 0.6 to 1.15 for eight in ten. Most bulk selenides read about 0.7, as did Ge₂Sb₂Te₅, the best-measured film, while one laboratory's films and two Te-rich glasses mostly read high. It followed the changes among bulk Ge–Ga–Se glasses, but among like tellurides it did worse than assuming none. Other temperatures are unchecked, and many such glasses soften or crystallise below 600 K.", "at_300_k_w_per_m_k": 0.16, "along_x_y_and_z_at_300_k_w_per_m_k": [0.168, 0.152, 0.159], "by_temperature_w_per_m_k": {"100 K": 0.143, "150 K": 0.152, "200 K": 0.156, "250 K": 0.158, "300 K": 0.16, "400 K": 0.161, "500 K": 0.161, "600 K": 0.162}}, "dielectric_response": {"method": "Perturbation theory in r²SCAN+rVV10 by our DFT code, on one shifted k-point, with the ions' part from the harmonic modes at Γ. One soft mode can dominate that part in a cell.", "known_error": "These weren't checked against measurements, and defect levels in a quenched cell's gap can inflate them. In 99 chalcogenide cells the electronic constant was a median 6% above that of a method in VASP, and the static one 9%. In this cell, the program warned that the k-points may be too few for this response.", "electronic_dielectric_constant": 8.06, "static_dielectric_constant": 12.6, "mean_born_charges_e": {"Ge": 1.99, "Se": -1.36, "Si": 2.45, "Te": -0.65}}, "run_times": ["r²SCAN+rVV10 relaxation, perturbation theory with a field and Allen–Feldman sums in our DFT code (100 atoms): 1,138 s on 16 vCPUs (AMD EPYC)."]}